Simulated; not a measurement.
{"formula": "C22H20N4O6", "space_group": "P-1", "property": "relaxed structure and formation energy", "method": {"name": "r²SCAN+rVV10", "program": "dft", "known_error": "On molecular and organic crystals with hydrogen in our tests, none with a Hubbard U, it put 14 formation energies 0.1 eV per atom below their measured enthalpies, and made volumes 5% too small, on average. Its competing phases and elements may have used any of our builds. Put on one zero, their energies agreed within 0.13 meV per atom in nine of ten, but about one magnetic run in fifty ended in another state."}, "notes": ["The hull is built from a list of measured and predicted phases of these elements, in the same method. Most of those were relaxed by a learned potential and then loosely by DFT, which in a few left the potential's cell as it was.", "The formation energy leaves out zero-point energy, which matters with so much hydrogen, and in our tests those of compounds rich in N–H bonds lay 0.06 to 0.19 eV per atom below their measured enthalpies.", "The cohesive energy is relative to free atoms, and not to free molecules.", "An organic compound can lie far above the hull and still keep, since its bonds change only over high barriers.", "The groups are judged by their atoms' distances, and leave out bonds to metals.", "A label such as C1 counts that element's sites, in the structure's order.", "The formation energy is relative to graphite, H₂ molecules, O₂ molecules and N₂ molecules.", "Our list of phases has no other structure of this formula, so none was compared.", "In a crystal of molecules, the gap in r²SCAN+rVV10 was typically 35 to 45% narrower than by G₀W₀ in our tests."], "structure": {"cell": {"a": 5.176, "b": 7.214, "c": 13.807, "alpha": 91.84, "beta": 81.13, "gamma": 74.37}, "sites": [["C", "2i", 0.0203, 0.4775, 0.0457], ["C", "2i", 0.0575, 0.4359, 0.1283], ["C", "2i", 0.0664, 0.8777, 0.2559], ["C", "2i", 0.0759, 0.8084, 0.3574], ["C", "2i", 0.0899, 0.3855, 0.2245], ["C", "2i", 0.0974, 0.6212, 0.6059], ["C", "2i", 0.1318, 0.5584, 0.6979], ["C", "2i", 0.3401, 0.2745, 0.2453], ["C", "2i", 0.3394, 0.8099, 0.1884], ["C", "2i", 0.3532, 0.2181, 0.3397], ["C", "2i", 0.469, 0.0444, 0.952], ["H", "2i", -0.0072, 0.0354, 0.2623], ["H", "2i", 0.0874, 0.172, 0.7751], ["H", "2i", 0.1475, 0.1796, 0.515], ["H", "2i", 0.1556, 0.9153, 0.0648], ["H", "2i", 0.2639, 0.5839, 0.5441], ["H", "2i", 0.3288, 0.4686, 0.7078], ["H", "2i", 0.4019, 0.6523, 0.1761], ["H", "2i", 0.4963, 0.8508, 0.2214], ["H", "2i", 0.4605, 0.8729, 0.6413], ["H", "2i", 0.5184, 0.2291, 0.1884], ["O", "2i", 0.1567, 0.1201, 0.5825], ["O", "2i", 0.2517, 0.0534, 0.9235], ["O", "2i", 0.2765, 0.6969, 0.3801], ["N", "2i", 0.1385, 0.2667, 0.4124], ["N", "2i", 0.3274, 0.8956, 0.0952]], "relaxed_in": "r²SCAN+rVV10", "before_relaxation": {"source": "a measured one from the Crystallography Open Database", "space_group": "P-1", "cell": {"a": 5.232, "b": 7.773, "c": 14.009, "alpha": 88.81, "beta": 79.73, "gamma": 72.9}, "sites": [["C", "2i", 0.0216, 0.4757, 0.0463], ["C", "2i", 0.056, 0.4328, 0.1263], ["C", "2i", 0.0695, 0.8796, 0.2551], ["C", "2i", 0.0753, 0.8027, 0.3547], ["C", "2i", 0.0892, 0.3804, 0.2236], ["C", "2i", 0.0905, 0.6238, 0.6081], ["C", "2i", 0.1267, 0.5648, 0.6999], ["C", "2i", 0.3351, 0.2724, 0.243], ["C", "2i", 0.3359, 0.8076, 0.1864], ["C", "2i", 0.3508, 0.2184, 0.3369], ["C", "2i", 0.4707, 0.0453, 0.9522], ["H", "2i", 0.0251, 0.0096, 0.2608], ["H", "2i", 0.0726, 0.1485, 0.7718], ["H", "2i", 0.151, 0.185, 0.518], ["H", "2i", 0.191, 0.919, 0.0683], ["H", "2i", 0.2363, 0.5856, 0.5569], ["H", "2i", 0.2936, 0.4895, 0.71], ["H", "2i", 0.3736, 0.6789, 0.1757], ["H", "2i", 0.4811, 0.8272, 0.215], ["H", "2i", 0.4843, 0.8561, 0.6507], ["H", "2i", 0.4867, 0.2369, 0.1938], ["O", "2i", 0.1557, 0.1291, 0.5856], ["O", "2i", 0.2567, 0.0596, 0.9244], ["O", "2i", 0.2669, 0.691, 0.376], ["N", "2i", 0.1423, 0.2675, 0.4106], ["N", "2i", 0.3277, 0.8967, 0.0935]]}}, "values": {"formation_energy_eV_per_atom": -0.21, "energy_above_hull_meV_per_atom": 252, "cohesive_energy_eV_per_atom": 5.07, "band_gap_eV": 2.52, "gap_is_direct": false, "least_direct_gap_eV": 2.55, "density_g_per_cm3": 1.48, "volume_Å3_per_atom": 9.41, "magnetic_order": "none", "covalent_groups_of_non_metals_per_formula_unit": {"C14H8N2": 1, "C8H12N2O6": 1}, "dimensions_of_bonding": 0, "is_polar": false, "nearest_neighbours_Å": {"H–N": 1.02, "H–O": 1.04, "C–H": 1.08, "C–C": 1.22, "C–O": 1.22, "C–N": 1.33}, "neighbours": {"C1": "2 C at 1.22 and 1.35 Å (180° apart)", "C2": "2 C at 1.22 and 1.41 Å (178° apart)", "C3": "2 H at 1.09 Å (105° apart) and 2 C at 1.51 and 1.52 Å (C–C–C 113°)", "C4": "2 O at 1.22 and 1.32 Å (124° apart) and 1 C at 1.51 Å", "C5": "3 C (2 at 1.40 and 1 at 1.41 Å)", "C6 and C10": "1 H at 1.08 to 1.09 Å, 1 N at 1.34 Å and 1 C at 1.38 Å (N–C–C 123°)", "C7 and C8": "1 H at 1.08 Å and 2 C at 1.38 to 1.40 Å (C–C–C 119°)", "C9": "2 H at 1.09 Å (107° apart), 1 N at 1.45 Å and 1 C at 1.52 Å (N–C–C 111°)", "C11": "1 O at 1.23 Å, 1 N at 1.33 Å (O–C–N 126°) and 1 C at 1.53 Å", "H1, H2, H5, H6, H7, H8, H9 and H10": "1 C at 1.08 to 1.09 Å", "H3": "1 O at 1.04 Å, facing 1 N at 1.57 Å (O–H···N 179°)", "H4": "1 N at 1.02 Å, facing 1 O at 2.04 Å (N–H···O 151°)", "O1": "1 H at 1.04 Å and 1 C at 1.32 Å", "O2 and O3": "1 C at 1.22 to 1.23 Å", "N1": "2 C at 1.34 Å (119° apart)", "N2": "1 H at 1.02 Å and 2 C at 1.33 and 1.45 Å (C–N–C 123°)"}, "lowest_mixture_of_other_formulas": [{"formula": "C", "share_of_atoms": 0.404}, {"formula": "(NH4)2CO3·H2O", "space_group": "Pnma", "share_of_atoms": 0.327, "formation_energy_eV_per_atom": -0.855, "structure_is_from": "OQMD"}, {"formula": "NH3·H2O", "space_group": "Pbca", "share_of_atoms": 0.269, "formation_energy_eV_per_atom": -0.675}], "energy_above_that_mixture_meV_per_atom": 252}, "measured": ["Measured at an unlisted temperature: a = 5.232 Å, b = 7.773 Å, c = 14.009 Å, α = 88.81°, β = 79.73° and γ = 72.90° (Curtis et al., Crystal Growth & Design, 2005; COD 4505227). The relaxed volume is 8.7% smaller. In the measured cell, the relaxed fractional coordinates put every atom but H within 0.11 Å of its measured place, and every H within 0.25 Å. A measured place of H is often rough, above all where it was found with X-rays, which hardly see H and put it too near the atom that it is bonded to."], "notes_on_the_results": {"notes": ["DFT reaches this structure both by itself and after a learned potential has taken the relaxation's first steps. No distortion of lower symmetry was looked for, except any that an order of spins or orbitals brings, so the crystal may be unstable against one.", "Its volume ends 9% smaller and its cell's b ends 7% shorter than in the measured structure from which it began. The calculation leaves out thermal and zero-point expansion.", "The strongest bonds, judged by their lengths, form separate C₈H₁₂O₆N₂ and C₁₄H₈N₂ groups, and the shortest contact between those is H–N at 1.57 Å. Between atoms other than H it is O–N at 2.61 Å.", "No moments survive from a start with parallel spins.", "The band gap is indirect, from a point near k = (0.29, 0.25, −0.29) to the zone-boundary point k = (0.5, 0, 0). The least direct gap lies at the zone-boundary point k = (0.5, 0, 0). Here k is in the reciprocal axes of the conventional cell."]}, "run_times": {"relaxation_and_ground_state": ["The learned potential PET-MAD, first guess at the structure, which DFT may not use (52 atoms): 29 s on 4 vCPUs (AMD EPYC).", "r²SCAN+rVV10 single point, 2 runs (52 atoms, 24 k-points, spin-polarised): 19 to 20 s each on 16 vCPUs (Intel Xeon).", "r²SCAN+rVV10 relaxation, 5 runs (52 atoms): from 11 s (24 k-points, 2 steps) to 25 s (84 k-points, 2 steps) on 16 vCPUs, summing to 99 s.", "r²SCAN+rVV10 single point with band energies, 2 runs (52 atoms, 24 k-points): 20 s (bands at 22 k-points) and 76 s (bands at 70 k-points) on 16 vCPUs (Intel Xeon).", "Together these used 64 vCPU-minutes."]}}